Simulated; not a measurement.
{"formula": "PdCrO4", "space_group": "I4_1md", "property": "electric field gradients and quadrupole couplings", "method": {"name": "r²SCAN", "program": "dft", "known_error": "In our tests on 74 crystals, none a known magnet or with a U, 83 quadrupole couplings lay typically 10% from the measured ones, but small ones can be far off, and in four salts with nearly degenerate d orbitals Fe's Mössbauer splittings were mostly 1.6 to 3 times too large."}, "notes": ["The gradients are for atoms at rest. Vzz is the tensor's principal value of largest size. A coupling is the size of eQVzz/h, for the isotope's tabulated quadrupole moment Q (Stone, IAEA, INDC(NDS)-0833, 2021). A site's number counts its element's sites in the structure's order.", "The gradients are those of the magnetic state, whose order, uneven filling of the orbitals or slight distortion can give a site a gradient or an asymmetry that the structure's symmetry forbids. Where it makes a site's atoms differ, the largest is given. An NQR line leaves out the hyperfine field of that order, which would split it.", "The remaining notes are on the crystal's structure and ground state.", "Without a U, r²SCAN can turn an insulating oxide or halide with moments into a metal.", "r²SCAN can give a metal moments that are too large, or that the real one lacks, and can choose the wrong order."], "caution": "Some of these results are doubtful; see the notes after them.", "structure": {"cell": {"a": 6.316, "c": 6.012}, "sites": [["Pd", "4a", 0, 0, 0], ["Cr", "4a", 0, 0, 0.4937], ["O", "8b", 0, 0.3005, 0.5061], ["O", "8b", 0, 0.3096, 0.9893]], "relaxed_in": "r²SCAN", "starting_structure": "a calculated one from the Alexandria database"}, "values": {"sites": {"Pd": {"Vzz_1e21_V_per_m2": null}, "Cr": {"Vzz_1e21_V_per_m2": -5.95, "asymmetry": 0.16, "isotope": "53Cr", "quadrupole_coupling_size_MHz": 21.6, "highest_NQR_line_MHz": 10.8}, "O1": {"Vzz_1e21_V_per_m2": 7.92, "asymmetry": 0.9, "Vzz_axis": "towards a neighbouring Pd", "isotope": "17O", "quadrupole_coupling_size_MHz": 4.9, "highest_NQR_line_MHz": 1.32}, "O2": {"Vzz_1e21_V_per_m2": -14.8, "asymmetry": 0.6, "Vzz_axis": "at right angles to c", "isotope": "17O", "quadrupole_coupling_size_MHz": 9.13, "highest_NQR_line_MHz": 2.58}}}, "ground_state": {"method": "r²SCAN", "program": "dft", "energy_above_hull_meV_per_atom": 33, "magnetic_order": "ferromagnetic"}, "notes_on_the_results": {"notes": ["In 10²¹ V/m², Vzz comes out as −4.25 (asymmetry 0.46) at Pd. That isn't given as a value, since it's what is left of large parts that cancel, on which our codes have disagreed.", "By Löwdin's projections, O1's p orbital along the axis of Vzz holds 1.51 electrons, and the two across it 1.67 each on average; O2's p orbital along the axis of Vzz holds 1.84 electrons, and the two across it 1.52 each on average. These counts move charge from anions to cations, so they compare only between sites with like neighbours, and to about 0.03 electron. In our tests such counts followed large changes of a gradient, but not always those of about 10%.", "At Cr, a coarser mesh of k-points may change the gradient by up to a quarter, or by 0.04 × 10²¹ V/m² where it is small.", "Where the asymmetry is near 1, Vzz's sign and axis say little.", "The remaining notes are on the crystal's structure and ground state.", "Another structure of this formula, one built by analogy with a form of NiCrO₄, in space group Cmcm, lies 11 meV per atom below the crystal."]}, "run_times": {"this_property": ["r²SCAN single point with electric field gradients, 2 runs (12 atoms, spin-polarised): 23 s (9×9×9 k-mesh) and 43 s (1,536 k-points) on 16 vCPUs (AMD EPYC).", "r²SCAN single point (12 atoms, 768 k-points, spin-polarised): 30 s on 16 vCPUs (AMD EPYC).", "Together these used 26 vCPU-minutes."]}}